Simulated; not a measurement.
{"formula": "NiRh3Ga", "space_group": "Cmcm", "property": "relaxed structure and formation energy", "method": {"name": "r²SCAN", "program": "dft", "known_error": "On magnetic metals in our tests, it missed measured formation enthalpies by 0.08 eV per atom and volumes by 2% on average. Its competing phases and elements may have used any of our builds. Put on one zero, their energies agreed within 0.13 meV per atom in nine of ten, but about one magnetic run in fifty ended in another state."}, "notes": ["A learned potential took the relaxation's first steps, and DFT finished it. No distortion of lower symmetry was looked for, except any that an order of spins or orbitals brings, so the crystal may be unstable against one.", "The hull is built from a list of measured and predicted phases of these elements, in the same method. Most of those were relaxed by a learned potential and then loosely by DFT, which in a few left the potential's cell as it was.", "In our tests the cohesive energies of 22 transition metals missed by 0.4 eV per atom on average, and a compound carries its elements' errors in proportion.", "The states at the Fermi level are averaged over about 0.1 eV.", "A label such as Rh1 counts that element's sites, in the structure's order.", "The formation energy is relative to ferromagnetic fcc Ni, fcc Rh and α-Ga.", "Our list of phases has no other structure of this formula, so none was compared.", "r²SCAN can give a metal moments that are too large, or that the real one lacks, and can choose the wrong order."], "caution": "Some of these results are doubtful; see the notes after them.", "values": {"formation_energy_eV_per_atom": -0.26, "energy_above_hull_meV_per_atom": 68, "cohesive_energy_eV_per_atom": 5.02, "band_gap_eV": 0.0, "states_at_fermi_level_per_eV_per_atom": 0.97, "unenhanced_sommerfeld_coefficient_mJ_per_K2_per_mol_of_atoms": 2.28, "density_g_per_cm3": 11.06, "volume_Å3_per_atom": 13.13, "magnetic_order": "ferromagnetic", "kind_of_order_is_decided_in_this_method": false, "net_moment_μB_per_formula_unit": 1.25, "dimensions_of_bonding": 3, "is_polar": false, "nearest_neighbours_Å": {"Rh–Ga": 2.57, "Ni–Rh": 2.58}, "neighbours": {"Ni": "8 Rh (4 at 2.58, 2 at 2.59 and 2 at 2.60 Å) and 4 Ga at 2.75 Å [cuboctahedron]", "Rh1": "2 Ga at 2.57 Å, 2 Ni at 2.58 Å and 8 Rh (2 at 2.70, 2 at 2.72 and 4 at 2.75 Å) [cuboctahedron]", "Rh2": "4 Ni (2 at 2.58 and 2 at 2.59 Å), 4 Ga (2 at 2.58 and 2 at 2.59 Å) and 4 Rh at 2.75 Å [cuboctahedron]", "Rh3": "2 Ni at 2.60 Å, 2 Ga at 2.60 Å and 8 Rh (2 at 2.67, 2 at 2.70 and 4 at 2.75 Å) [cuboctahedron]", "Ga": "8 Rh at 2.57 to 2.60 Å and 4 Ni at 2.75 Å [cuboctahedron]"}, "shortest_distances_of_other_pairs_Å": {"Ni–Ni": 3.88, "Ga–Ga": 3.88}, "lowest_mixture_of_other_formulas": [{"formula": "Rh2NiGa", "space_group": "Fm-3m", "share_of_atoms": 0.8, "formation_energy_eV_per_atom": -0.409, "structure_is_from": "the Materials Project"}, {"formula": "Rh", "share_of_atoms": 0.2}], "energy_above_that_mixture_meV_per_atom": 68}, "structure": {"cell": {"a": 3.89, "b": 17.378, "c": 3.884}, "sites": [["Ni", "4c", 0, 0.152, 0.25], ["Rh", "4c", 0, 0.5548, 0.25], ["Rh", "4c", 0, 0.7504, 0.25], ["Rh", "4c", 0, 0.9472, 0.25], ["Ga", "4c", 0, 0.3479, 0.25]], "relaxed_in": "r²SCAN", "before_relaxation": {"source": "a calculated one from the Alexandria database", "space_group": "Cmcm", "cell": {"a": 3.909, "b": 17.762, "c": 3.909}, "sites": [["Ni", "4c", 0, 0.1513, 0.25], ["Rh", "4c", 0, 0.5548, 0.25], ["Rh", "4c", 0, 0.7494, 0.25], ["Rh", "4c", 0, 0.948, 0.25], ["Ga", "4c", 0, 0.3478, 0.25]]}}, "notes_on_the_results": {"notes": ["The magnetic order is undecided, since the lowest states are too close to rank with confidence."]}, "run_times": {"relaxation_and_ground_state": ["The learned potential PET-OMat, first guess at the structure, which DFT may not use (10 atoms): 7 s on 4 vCPUs (Intel Xeon).", "r²SCAN single point, 9 runs (10 atoms): from 12 s (270 k-points, light settings) to 37 s (270 k-points, spin-polarised, light settings) on 4 vCPUs (AMD EPYC), summing to 3.8 min.", "r²SCAN single point, 16 runs (spin-polarised): from 17 s (20 atoms, 120 k-points, light settings) to 42 s (20 atoms, 360 k-points) on 16 vCPUs, summing to 6.0 min.", "r²SCAN relaxation, 2 runs (spin-polarised, 5 steps): 21 s (10 atoms, 320 k-points) and 52 s (20 atoms, 360 k-points) on 16 vCPUs (AMD EPYC).", "r²SCAN single point with band energies (10 atoms, 720 k-points, bands at 282 k-points, spin-polarised): 42 s on 16 vCPUs (AMD EPYC).", "Together these used 2.4 vCPU-hours."]}}